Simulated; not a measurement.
{"material": "amorphous SiO₂/largely crystalline HfO₂ with an oxide layer of 75% Yb and 25% Be", "family": "dipole layers between amorphous silica and largely crystalline hafnia", "design": {"dopant": "Be", "codopant": "Yb", "share": 75}, "added_cations_1e14_per_cm2": {"Be": 1.81, "Yb": 5.44}, "method": "Learned potentials made this structure. NEP89 quenched the two films, and PET-MAD relaxed them, and then, with every mass set to 25 u, melted the middle of the stack at 5000 K, held it at 3200 K for 4.5 ps, cooled it to 1400 K in 9 ps and then to 100 K, and relaxed it. r²SCAN in VASP at 420 eV (PAW, Γ point, dipole correction) then relaxed it for up to 12 steps, towards 0.12 eV/Å. Atoms tagged 0 stayed where the potentials put them, and those tagged 2 moved as one body. A threshold shift is the vacuum step of a blank, which is the same stack with a layer of HfO₂, less this stack's. The learned potential is poor for open 4f shells, so it melted Lu in place of Yb, and only the DFT relaxation tells the two apart. There Yb is trivalent, with its 4f electrons held in the core, so their levels are left out of the gap. Our DFT code has no PAW file of Eu, Gd or Yb with 4f in the core, so VASP calculated these cells. The undoped ones are our DFT code's.", "check_against_measurements": "This method missed its check: for six elements, differences between mean shifts were 0.32 V off, where 0.25 was allowed and predicting no change gives 0.44. That supports a large change's direction, and not its size. The other quantities are unchecked. No measured shift was compared for Be. No measured shift was compared for Yb.", "limits": "There is no silicon channel, gate metal or fixed charge, and the layer was put at the interface by hand. The potentials have no explicit long-range electrostatics. PET-MAD's energies favour large dipoles more than r²SCAN's do, so it probably exaggerates differences between layers. The slab's free faces can set its gap. The melt's height is fixed by an assumed volume for each oxide, which the added thickness mostly repeats.", "note": "This is one small glass. Its step scatters from glass to glass by 0.6 to 1.2 V, depending on the layer, so only the mean of many is a prediction. A state's shares are of its weight inside VASP's PAW spheres, and another division would give other shares.", "zero_of_the_shifts": "The blank only adds HfO₂ to HfO₂, which should shift nothing, yet its vacuum step lies 0.26 ± 0.05 V from that of the stack with no layer, for an unknown cause. So the zero of these shifts is unsure by about that much, and those from the blank were mostly more negative than the measured ones.", "threshold_shift_of_all_cells_V": {"mean": -0.31, "standard_error": 0.082, "cells": 125, "mean_from_the_stack_with_no_layer": -0.051}, "r2SCAN": {"vacuum_step_hafnia_less_silica_eV": -1.981, "slab_gap_eV": 4.062, "highest_filled_state_shares": {"O": 0.95, "Si": 0.01, "Hf": 0.0, "Yb": 0.04, "Be": 0.0}, "lowest_empty_state_shares": {"O": 0.14, "Si": 0.0, "Hf": 0.86, "Yb": 0.0, "Be": 0.0}, "threshold_shift_V": 0.278, "largest_force_left_eV_per_angstrom": 0.082, "dopants": {"Be": {"effective_coordination_number": 3.13, "oxygen_bond_angstrom": 1.55, "share_of_its_oxygens_on_Si": 1.0, "share_of_its_oxygens_on_Hf": 0.0}, "Yb": {"effective_coordination_number": 5.66, "oxygen_bond_angstrom": 2.251, "share_of_its_oxygens_on_Si": 0.56, "share_of_its_oxygens_on_Hf": 0.52}}, "Si_O_Si_bridges": 39, "oxygens_on_one_Si": 18, "O_O_bonds": 0}, "structure_from_the_learned_potentials": {"cell_angstrom": [10.5, 10.5, 29.0], "elements": "O O O O O Si Si Si Si O Si Si O O O O O O O O Si Si O O Si Si O O O O Si O O Si Si O O Si O O Si Si Si Si O Si O O O O O O Si Si O O O Si O O O O O Si O O O O O Si O O Hf O Hf Hf Hf Hf O O O O O O O O O O O Hf O O O O O O O O O O O O O O Hf Hf Hf O O O O O Hf Hf Hf O O O O O Hf Hf Hf Hf Hf Hf O Hf O Hf Hf O O O O O Hf Hf O O Hf O O O O Yb Yb O O O Be O Yb Be Yb O Yb O O O Yb O O", "tags": "0110100111100100111001010110001111000011111110111000011100000000001110012211112111212112212221211212122112122121212112121221222211221111212221121111111111111111111", "positions_angstrom": [[1.5, 6.109, 8.795], [6.931, 9.863, 16.189], [1.405, 10.265, 11.797], [9.453, 1.032, 5.468], [10.472, 7.258, 12.873], [4.208, 8.184, 6.473], [9.647, 2.476, 6.263], [9.858, 6.204, 11.864], [2.061, 8.963, 11.048], [3.498, 9.463, 10.488], [7.357, 4.038, 9.761], [3.072, 6.487, 8.661], [7.533, 4.379, 8.164], [0.249, 4.693, 12.036], [8.498, 3.562, 5.849], [2.8, 2.696, 7.787], [2.205, 1.594, 10.088], [10.462, 1.982, 11.55], [3.74, 5.298, 12.447], [9.347, 2.106, 7.826], [7.524, 4.675, 6.578], [9.644, 3.444, 11.855], [7.769, 8.031, 7.906], [6.255, 2.87, 12.611], [6.704, 9.218, 7.936], [0.323, 7.164, 9.138], [8.421, 5.903, 12.555], [3.265, 4.152, 5.703], [8.193, 6.123, 6.193], [9.105, 8.671, 5.666], [1.566, 1.378, 11.568], [6.557, 5.072, 10.654], [9.278, 0.332, 9.9], [5.583, 8.098, 13.75], [9.963, 10.041, 5.979], [0.976, 9.902, 5.46], [5.645, 8.907, 6.751], [2.952, 1.328, 8.651], [5.445, 0.572, 11.269], [8.912, 5.824, 16.137], [7.654, 4.768, 16.2], [3.762, 6.748, 11.727], [7.376, 10.183, 14.696], [6.464, 1.822, 11.368], [9.839, 6.553, 10.281], [2.338, 2.895, 6.23], [0.222, 7.642, 15.701], [3.735, 6.619, 10.126], [1.404, 3.518, 15.361], [3.351, 7.867, 7.826], [0.69, 3.065, 6.098], [9.98, 10.101, 7.601], [4.397, 5.188, 6.341], [4.86, 10.189, 10.038], [5.904, 9.163, 9.373], [8.209, 3.259, 16.364], [5.934, 4.643, 6.138], [2.359, 10.478, 6.075], [3.961, 5.355, 7.909], [3.424, 9.337, 5.653], [2.252, 0.192, 7.707], [2.692, 1.472, 5.48], [4.458, 0.77, 8.915], [8.807, 7.499, 6.8], [10.143, 7.243, 7.663], [4.354, 6.725, 5.726], [1.073, 8.443, 9.857], [8.849, 3.758, 10.488], [6.647, 2.544, 9.93], [9.003, 0.622, 8.383], [7.481, 0.161, 7.953], [2.496, 7.75, 12.065], [3.903, 4.986, 23.111], [5.053, 3.235, 23.536], [10.314, 9.73, 16.105], [2.899, 4.689, 16.314], [2.556, 7.836, 15.56], [5.614, 10.287, 17.632], [10.302, 3.245, 23.54], [1.42, 10.09, 19.895], [1.22, 5.132, 17.636], [3.91, 6.665, 16.663], [2.61, 3.243, 23.487], [1.777, 8.035, 17.598], [5.373, 4.986, 21.722], [6.82, 5.161, 17.63], [6.769, 3.283, 19.95], [5.372, 8.488, 21.72], [10.299, 10.244, 23.535], [2.651, 8.503, 19.388], [7.857, 10.242, 23.486], [7.899, 8.492, 21.528], [5.374, 1.489, 21.717], [2.296, 5.955, 14.824], [2.608, 10.24, 23.483], [4.205, 8.348, 14.553], [6.688, 7.04, 14.271], [2.652, 1.495, 21.528], [9.817, 1.167, 18.668], [2.65, 8.493, 21.523], [1.25, 6.765, 19.817], [5.05, 10.238, 23.533], [5.047, 6.736, 23.535], [9.425, 8.774, 17.802], [7.851, 8.315, 19.201], [1.238, 10.244, 22.01], [1.156, 1.466, 19.29], [7.901, 4.99, 21.531], [10.298, 6.741, 23.536], [5.174, 7.407, 12.277], [7.856, 6.745, 23.486], [7.127, 10.229, 19.594], [6.491, 3.239, 22.01], [7.931, 1.73, 19.275], [1.241, 3.245, 22.012], [3.821, 6.775, 19.557], [1.866, 1.937, 17.575], [7.902, 1.494, 21.529], [4.05, 9.647, 18.711], [7.86, 3.242, 23.487], [2.402, 5.113, 19.429], [3.9, 8.488, 23.109], [9.151, 8.491, 23.114], [7.923, 4.921, 19.453], [6.487, 6.738, 22.011], [9.154, 4.991, 23.115], [2.606, 6.743, 23.479], [3.906, 1.488, 23.111], [6.549, 4.533, 15.037], [5.199, 6.426, 18.168], [6.489, 10.24, 22.01], [0.122, 8.493, 21.724], [9.086, 6.576, 19.043], [3.889, 4.584, 18.176], [6.65, 6.652, 19.891], [1.427, 3.363, 19.93], [9.154, 1.494, 23.115], [0.033, 6.892, 17.635], [0.124, 1.497, 21.724], [2.652, 4.988, 21.526], [1.236, 6.742, 22.007], [7.323, 1.299, 14.512], [1.778, 9.773, 15.491], [0.122, 4.992, 21.722], [9.134, 3.54, 18.832], [2.487, 1.418, 15.598], [6.369, 5.163, 12.765], [10.462, 1.139, 15.841], [6.555, 1.596, 17.826], [8.886, 9.453, 14.633], [7.73, 2.208, 13.277], [4.506, 0.764, 16.27], [5.974, 2.435, 15.832], [9.195, 0.999, 11.168], [8.925, 7.195, 14.359], [2.23, 2.189, 12.784], [2.069, 4.291, 13.355], [3.963, 3.279, 15.418], [8.878, 3.255, 13.23], [6.411, 9.498, 13.578], [10.275, 2.981, 16.802], [7.912, 1.236, 11.939], [6.282, 8.178, 17.961]]}, "structure_after_r2SCAN": {"cell_angstrom": [10.5, 10.5, 29.0], "elements": "O O O O O Si Si Si Si O Si Si O O O O O O O O Si Si O O Si Si O O O O Si O O Si Si O O Si O O Si Si Si Si O Si O O O O O O Si Si O O O Si O O O O O Si O O O O O Si O O Hf O Hf Hf Hf Hf O O O O O O O O O O O Hf O O O O O O O O O O O O O O Hf Hf Hf O O O O O Hf Hf Hf O O O O O Hf Hf Hf Hf Hf Hf O Hf O Hf Hf O O O O O Hf Hf O O Hf O O O O Yb Yb O O O Be O Yb Be Yb O Yb O O O Yb O O", "tags": "0110100111100100111001010110001111000011111110111000011100000000001110012211112111212112212221211212122112122121212112121221222211221111212221121111111111111111111", "positions_angstrom": [[1.5, 6.109, 8.795], [6.795, 9.914, 16.022], [1.346, 10.262, 11.78], [9.453, 1.032, 5.468], [10.389, 7.381, 12.716], [4.208, 8.184, 6.473], [9.647, 2.476, 6.263], [9.814, 6.235, 11.794], [2.025, 8.969, 11.039], [3.47, 9.476, 10.494], [7.337, 4.041, 9.742], [3.072, 6.487, 8.661], [7.533, 4.379, 8.164], [0.24, 4.744, 11.987], [8.498, 3.562, 5.849], [2.8, 2.696, 7.787], [2.211, 1.598, 10.096], [10.458, 2.02, 11.519], [3.83, 5.365, 12.409], [9.347, 2.106, 7.826], [7.524, 4.675, 6.578], [9.645, 3.487, 11.832], [7.769, 8.031, 7.906], [6.238, 2.923, 12.574], [6.704, 9.218, 7.936], [0.314, 7.155, 9.124], [8.386, 5.913, 12.499], [3.265, 4.152, 5.703], [8.193, 6.123, 6.193], [9.105, 8.671, 5.666], [1.528, 1.367, 11.55], [6.518, 5.091, 10.594], [9.285, 0.341, 9.901], [5.531, 8.224, 13.644], [9.963, 10.041, 5.979], [0.976, 9.902, 5.46], [5.645, 8.907, 6.751], [2.952, 1.328, 8.651], [5.414, 0.6, 11.261], [8.779, 5.921, 15.952], [7.504, 4.888, 15.985], [3.763, 6.819, 11.695], [7.305, 10.275, 14.561], [6.437, 1.845, 11.347], [9.786, 6.524, 10.205], [2.338, 2.895, 6.23], [0.093, 7.76, 15.504], [3.72, 6.646, 10.113], [1.254, 3.629, 15.149], [3.351, 7.867, 7.826], [0.69, 3.065, 6.098], [9.98, 10.101, 7.601], [4.397, 5.188, 6.341], [4.846, 10.186, 10.042], [5.899, 9.165, 9.377], [8.027, 3.369, 16.152], [5.934, 4.643, 6.138], [2.359, 10.478, 6.075], [3.961, 5.355, 7.909], [3.424, 9.337, 5.653], [2.252, 0.192, 7.707], [2.692, 1.472, 5.48], [4.458, 0.77, 8.915], [8.807, 7.499, 6.8], [10.143, 7.243, 7.663], [4.354, 6.725, 5.726], [1.051, 8.432, 9.853], [8.821, 3.767, 10.478], [6.628, 2.552, 9.903], [9.003, 0.622, 8.383], [7.481, 0.161, 7.953], [2.471, 7.765, 12.073], [3.684, 5.104, 22.792], [4.834, 3.353, 23.217], [10.26, 9.842, 15.921], [2.728, 4.817, 16.098], [2.415, 7.93, 15.297], [5.42, 10.435, 17.346], [10.084, 3.363, 23.221], [1.209, 10.216, 19.595], [1.063, 5.281, 17.376], [3.702, 6.777, 16.444], [2.392, 3.36, 23.168], [1.597, 8.218, 17.336], [5.154, 5.104, 21.403], [6.63, 5.286, 17.374], [6.582, 3.396, 19.643], [5.153, 8.606, 21.401], [10.08, 10.362, 23.216], [2.474, 8.658, 19.096], [7.638, 10.36, 23.166], [7.68, 8.61, 21.209], [5.155, 1.607, 21.398], [2.156, 6.045, 14.583], [2.389, 10.357, 23.164], [4.128, 8.455, 14.409], [6.641, 7.187, 14.185], [2.433, 1.612, 21.208], [9.649, 1.321, 18.299], [2.431, 8.611, 21.204], [1.034, 6.892, 19.513], [4.831, 10.356, 23.213], [4.828, 6.854, 23.216], [9.258, 8.879, 17.576], [7.643, 8.437, 18.893], [1.019, 10.362, 21.69], [0.986, 1.593, 18.982], [7.682, 5.108, 21.211], [10.08, 6.859, 23.217], [5.164, 7.528, 12.17], [7.637, 6.863, 23.167], [6.942, 10.358, 19.286], [6.272, 3.356, 21.691], [7.74, 1.864, 18.957], [1.022, 3.363, 21.693], [3.597, 6.914, 19.264], [1.733, 1.994, 17.287], [7.684, 1.612, 21.21], [3.86, 9.807, 18.436], [7.641, 3.36, 23.168], [2.212, 5.24, 19.142], [3.682, 8.605, 22.789], [8.932, 8.609, 22.794], [7.738, 5.037, 19.164], [6.268, 6.856, 21.692], [8.935, 5.109, 22.795], [2.388, 6.861, 23.16], [3.687, 1.606, 22.792], [6.409, 4.66, 14.816], [5.013, 6.545, 17.927], [6.27, 10.358, 21.691], [-0.097, 8.611, 21.404], [8.871, 6.699, 18.79], [3.713, 4.688, 17.933], [6.433, 6.752, 19.604], [1.24, 3.483, 19.623], [8.936, 1.612, 22.796], [-0.132, 7.022, 17.446], [-0.095, 1.615, 21.405], [2.433, 5.106, 21.206], [1.017, 6.86, 21.688], [7.271, 1.385, 14.435], [1.682, 9.872, 15.229], [-0.097, 5.11, 21.402], [8.956, 3.659, 18.59], [2.325, 1.518, 15.246], [6.284, 5.269, 12.659], [10.371, 1.228, 15.52], [6.359, 1.73, 17.529], [8.806, 9.565, 14.49], [7.738, 2.276, 13.231], [4.366, 0.92, 15.952], [5.798, 2.578, 15.527], [9.178, 1.033, 11.148], [8.853, 7.32, 14.208], [2.196, 2.132, 12.807], [2.142, 4.308, 13.232], [3.775, 3.488, 15.051], [8.908, 3.278, 13.221], [6.337, 9.625, 13.43], [10.103, 3.049, 16.485], [7.897, 1.277, 11.908], [6.037, 8.293, 17.716]]}, "run_times": ["melt and quench of 2 cells with the learned potential PET-MAD, 64 runs (163 atoms): 3,358 to 9,322 s each on 4 vCPUs (AMD EPYC).", "r²SCAN relaxation in VASP, 128 runs (163 atoms): 1,114 to 22,033 s each on 16 vCPUs (AMD EPYC, Intel Xeon).", "HSE06 single point in VASP, 4 runs (163 atoms): 1,211 to 2,397 s each on 16 vCPUs (AMD EPYC, Intel Xeon)."]}